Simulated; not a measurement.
{"property": "the formation energy and dipole of a step, from a vicinal face", "crystal": "hcp Ti", "terrace": "(0001)", "step": "the open step along [1-100]", "vicinal_face": "(11-29)", "PBEsol_sizes_ang": {"terraces' width": 6.52, "step's period": 5.02, "step's height": 2.3}, "series": ["The open step along [1-100] on Ti(0001), by the terraces' width", "The open step along [1-100] between (0001) terraces, on the (11-29) faces of hcp crystals, by the crystal"], "method": "Plane-wave PAW DFT in VASP 6.6.1, in r²SCAN+rVV10, PBEsol, RPBE and LDA, with the dataset Ti_pv (made for PBE), a cutoff of 400 eV and 0.3 eV of first-order Methfessel–Paxton smearing, from which the energies are extrapolated to none. In rVV10, b is 11.95. PBEsol relaxed the atoms, keeping their symmetry, until no force passed 0.008 eV/Å, with rough real-space projectors and 12 k-points in the whole zone. Each method's energy is a single point on that structure, stretched to the method's own bulk lattice, on 56 k-points in PBEsol and as dense a mesh in the others. Each slab's energy includes a small correction for the truncation of its Ewald sum. The runs have no spin. There is no spin–orbit, zero-point or thermal term. No reconstruction was tried, though some real faces and edges have one.", "definitions": "A vicinal face is a regular staircase of terraces and steps, each one layer high. The step's energy is the face's energy less that of its terraces, for each period or length of step, so it includes the steps' interaction at this spacing. The terraces' part is read from a straight line through the energies of relaxed flat slabs of 3 to 11 layers, whose single points have 1444 k-points, at as many Ti atoms for the area projected on the terrace. That fit, and the mean that gives the terrace's work function, weight the thicker slabs more. The crystal's two sorts of layer take turns, so the values are means over the two steps of a cell. The dipole is the fall in the work function from the flat terrace's, times the face's area for each period of step and the vacuum's permittivity, and is positive with its positive end outward. Each slab was cut from the bulk crystal with a centre of inversion, so that its two faces are alike, and no atom is held. Lengths are in Å, and atoms are listed from the outermost in. Neighbours are those within 3.41 Å as cut. An atom's move and the mean change in its distances to them are from the slab as cut. Its d centre is the mean energy of its filled d states, relative to the Fermi level.", "known_errors": "This method missed our check against 13 measured step energies, some of which are free energies at high temperature. r²SCAN+rVV10's median error was 17% (PBEsol 11%, LDA 14%, RPBE 41%), within our mark of 20%, but only 61% of clearly different pairs came in the right order, where we asked for 80%. Its eight values on Cu, Ag, Pt and Pb were all within 20%, and two on TiN(100) within 31%. On Nb(110) it was five times the measured value, whose surface probably held oxygen. Its dipoles were 28% under the measured one on Cu(111), and 76% under on Pt(111). In PBEsol tests, steps' energies on Cu(111), Cu(100), Ru(0001), Mo(110) and Ir(111) stayed within ±1.5% in slabs 16 to 24 Å thick. Al's were up to 17% higher at 18 Å than at 24 Å with a denser k-mesh and wider smearing, and their dipoles were up to 3.5 times as large, or of the other sign. From 24 to 36 Å, four of Al's then stayed within ±3%, though their dipoles still moved by 10 to 28%. One on Ir(110) varied by ±9% from 18 to 30 Å, one on Pb(100) by ±10% from 18 to 24 Å, and one on Pb(111) by ±13% from 18 to 36 Å. On wide terraces of Cu and Ag, a k-mesh 1.7 times as dense each way moved them by 1 to 3%. Relaxing in each method moved those on Cu, Ru, Mo and TiN(100) by at most 0.5%. None of 13 steps found a lower structure when shaken in a cell twice as long.", "step_energy_meV_per_period": {"r²SCAN+rVV10": 492, "PBEsol": 517, "RPBE": 441, "LDA": 543}, "step_energy_meV_per_ang": {"r²SCAN+rVV10": 97.0, "PBEsol": 102.9, "RPBE": 85.8, "LDA": 109.4}, "changes_in_PBEsol's_energy_per_period_in_numerical_checks": {"a slab about 13 Å thick in place of 18": "-5 meV (1%)", "a k-mesh about 1.25 times as coarse each way": "+0 meV (0%)", "the two flat slabs of the nearest thicknesses in place of the line through all": "+1 meV (0%)"}, "trial_with_spin": "In r²SCAN+rVV10, on the relaxation's k-mesh and begun with 1 μB on each transition-metal atom, the thinner slab kept up to 1.06 μB on an atom, and changed in energy by -187 meV for each period of step, with its terrace and all that lies beneath.", "vicinal_face's_surface_energy_J_per_m2": {"r²SCAN+rVV10": 2.491, "PBEsol": 2.28, "RPBE": 1.934, "LDA": 2.369}, "vicinal_face's_work_function_eV": {"r²SCAN+rVV10": 3.8, "PBEsol": 3.75, "RPBE": 3.53, "LDA": 3.92}, "step_dipole_debye_per_period": {"PBEsol": 0.708, "RPBE": 0.712, "LDA": 0.668}, "change_in_PBEsol's_dipole_on_the_thinner_slab": "-0.008 debye (1%)", "in_PBEsol": {"missing_neighbours_per_period_beyond_the_terraces'": 4.0, "estimate_from_the_terrace's_energy_and_square_roots_of_neighbour_counts_meV_per_period": 1499, "fall_in_the_step's_energy_by_relaxation_meV_per_period": 74, "slab": {"face": "(11-29)", "atoms": {"Ti": 70}, "thickness_in_the_terrace's_layers": 7.8, "cell_ang": [[5.022, 0.0, 0.0], [2.511, 13.833, 0.0], [0.0, 0.0, 28.6]], "upper_face's_atoms_that_lack_neighbours": ["Ti at 1.71 6.37 22.41; 6 neighbours; moved by +0.03 +0.07 -0.19; bonds -3.5%; d centre -0.90 eV", "Ti at 3.30 12.59 22.17; 6 neighbours; moved by -0.05 +0.06 -0.19; bonds -3.5%; d centre -0.89 eV", "Ti at 4.22 5.05 21.92; 8 neighbours; moved by +0.03 +0.11 -0.20; bonds -2.0%; d centre -1.05 eV", "Ti at 5.83 11.27 21.73; 8 neighbours; moved by -0.03 +0.10 -0.15; bonds -1.6%; d centre -1.02 eV", "Ti at 1.68 3.69 21.60; 9 neighbours; moved by +0.01 +0.13 -0.03; bonds -0.5%; d centre -1.10 eV", "Ti at 3.34 9.86 21.45; 9 neighbours; moved by -0.01 +0.06 +0.05; bonds +0.0%; d centre -1.07 eV", "Ti at 4.19 2.17 21.21; 9 neighbours; moved by +0.00 -0.03 +0.05; bonds +0.4%; d centre -1.07 eV", "Ti at 5.87 8.39 20.81; 10 neighbours; moved by +0.01 -0.04 -0.11; bonds -1.1%; d centre -1.15 eV", "Ti at 1.65 0.77 20.56; 10 neighbours; moved by -0.02 -0.06 -0.12; bonds -0.9%; d centre -1.13 eV", "Ti at 3.28 7.10 20.42; 11 neighbours; moved by -0.07 +0.04 -0.01; bonds -0.9%; d centre -1.23 eV", "Ti at 6.74 13.30 20.17; 11 neighbours; moved by +0.04 +0.00 -0.03; bonds -1.2%; d centre -1.24 eV"]}}, "terrace's_surface_energy_J_per_m2": {"r²SCAN+rVV10": 2.404, "PBEsol": 2.164, "RPBE": 1.844, "LDA": 2.24}, "terrace's_work_function_eV": {"PBEsol": 4.52, "RPBE": 4.27, "LDA": 4.66}, "bulk_lattices_ang": {"r²SCAN+rVV10": {"a": 2.929, "c": 4.629}, "PBEsol": {"a": 2.9, "c": 4.59}, "RPBE": {"a": 2.965, "c": 4.694}, "LDA": {"a": 2.864, "c": 4.539}}, "doubts": ["Some of these results are doubtful; see the notes after them."], "notes_on_the_results": {"doubts": ["In r²SCAN+rVV10, spin lowers the thinner slab by 187 meV for each period of step, so that method's values, which are without spin, aren't of its lowest state. The other methods weren't tried with spin."]}, "run_times": ["r²SCAN+rVV10 fit of a bulk lattice, in VASP (2 atoms): 1,013 s on 16 vCPUs (AMD EPYC).", "PBEsol fit of a bulk lattice, in VASP (2 atoms): 333 s on 16 vCPUs (AMD EPYC).", "RPBE fit of a bulk lattice, in VASP (2 atoms): 161 s on 16 vCPUs (AMD EPYC).", "LDA fit of a bulk lattice, in VASP (2 atoms): 251 s on 16 vCPUs (AMD EPYC).", "PBEsol relaxation of a slab, in VASP, 2 runs (50 to 70 atoms): 1,480 to 2,615 s each on 32 vCPUs (AMD EPYC).", "r²SCAN+rVV10 single point of a slab, in VASP, 3 runs (50 to 70 atoms): 473 to 12,301 s each on 32 vCPUs (AMD EPYC, Intel Xeon).", "PBEsol relaxation of a slab, in VASP, 9 runs (3 to 11 atoms): 34 to 624 s each on 16 vCPUs (AMD EPYC, Intel Xeon).", "r²SCAN+rVV10 single point of a slab, in VASP, 9 runs (3 to 11 atoms): 139 to 1,280 s each on 16 vCPUs (AMD EPYC, Intel Xeon).", "PBEsol single point of a slab, in VASP, 3 runs (50 to 70 atoms): 2,770 to 5,821 s each on 32 vCPUs (AMD EPYC).", "PBEsol single point of a slab, in VASP, 9 runs (3 to 11 atoms): 32 to 326 s each on 16 vCPUs (AMD EPYC).", "RPBE single point of a slab, in VASP (70 atoms): 6,183 s on 32 vCPUs (AMD EPYC).", "RPBE single point of a slab, in VASP, 9 runs (3 to 11 atoms): 46 to 344 s each on 16 vCPUs (AMD EPYC, Intel Xeon).", "LDA single point of a slab, in VASP (70 atoms): 5,955 s on 32 vCPUs (AMD EPYC).", "LDA single point of a slab, in VASP, 9 runs (3 to 11 atoms): 37 to 457 s each on 16 vCPUs (AMD EPYC)."]}